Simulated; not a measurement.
{"film": "amorphous In–Ga–Zn oxide (In:Ga:Zn = 5:1:6)", "defect": "an oxygen vacancy", "series": "Oxygen vacancies in amorphous In–Ga–Zn oxide (In:Ga:Zn = 5:1:6), from site to site", "method": "Plane-wave PAW DFT in our DFT code, at the one k-point (¼, ¼, ¼) and at the film's own fixed lattice. r²SCAN found the structures, with the middle of a smooth cutoff at 330 eV in the searches and then at 540 eV. HSE06, DD-PBE0 and HISS are single points at those structures, at 510 eV. DD-PBE0 has 1/ε∞ = 0.256 of exact exchange, by the film's calculated ε∞, and HISS is a double range-separated hybrid. An even number of electrons was relaxed without spin, and then tested for a lower magnetic state in r²SCAN, but in the hybrids only at saddles with a narrow gap. \"HSE06, relaxed\" is no single point, but has each structure converged again in HSE06. At each charge DFT relaxed starting structures about the site, and for a full shell that stayed there a learned potential proposed more. The lowest form at the site was taken, which needn't be the lowest in the cell. Where hops were searched, it then settled, step by step, into any lower minimum that it reaches with its electrons kept, either over less than 0.2 eV or, if that minimum is no hop away, by a way no higher than its lowest hop. Values are for the settled form unless they say otherwise. A vacancy lies at that O site of the perfect film which is left over when all O are matched to those by the least movement, so it can move while trapped electrons stay on some of the same metals. An ionised one often settles at another site, and its main level then includes that move. Annealing, which wasn't done, would let an ionised one find lower sites and the glass close up further about it, and so raise its levels. A formation energy has the Fermi level at the conduction edge, counts O from ½O₂ and H from ½H₂ at rest, and has Kumagai and Oba's correction for a charge's images. A level (q/q′) is the Fermi level at which those charges tie. Levels are counted from the same method's conduction edge in the perfect cell, with its atoms at rest, so a negative one is in the gap and a positive one in the band. That edge is at Γ, from a 2×2×2 mesh. Electrons that spread over more than a quarter of the atoms are the band's, and give no value. Atoms' shares and charges, lengths and harmonic wavenumbers are r²SCAN's. A free energy adds the ideal gas and three modes for each atom that comes or goes, and no other change in the film's vibrations or edges. To see whether the glass itself had relaxed, each full shell's form was undone, with any missing O put back in the best of up to 25 holes. A form one hop away wasn't, and may include such a gain. It's the end of one of the lowest few hops, and others may end lower. In, Ga and Zn count as bonded to O within 2.65, 2.35 and 2.5 Å, and to H within 2.45, 2.2 and 2.25. A bond to O is broken or made if it passes that by 0.15 Å on both sides. Coordinates are in Å from the O, the vacant site, the H or the middle of two H.", "film's_making": "The film is modelled by 7 cubic, periodic and stoichiometric cells of 162 atoms, with no surface and no hydrogen of their own. A learned potential cooled each from a melt, at 10 K/ps from 1,900 to 700 K, at no pressure. 1 more of this film's cells was dropped for beginning to crystallise. r²SCAN relaxed the cells to zero pressure, though a cube keeps a shear stress of about 1 GPa, and aged them: it put a vacancy (neutral, and +2) or a proton at each O, or a hydride beside each metal atom, relaxed, undid that and relaxed again, and kept any form that was over 0.04 eV lower with no O–O or metal–metal bond. A wider search can still find lower ones. A sputtered or ALD film isn't made so, and its structure may differ.", "known_errors": "At 34 sites r²SCAN's search was repeated with twice the effort and another seed. Of their 60 forms, 49 kept their energy within 0.05 eV. Seven came out lower, by up to 0.4 eV (about 30% of r²SCAN's gap), and four higher, by up to 0.75. Forms in five compositions were relaxed again in cells eight times as large, in r²SCAN at the lower cutoff and with no new search. Some bare vacancies then gave their electrons to the band, and fell by 0.4 to 1.5 eV (30% of r²SCAN's gap or more), so the small cell can hold forms that a film wouldn't. They were all three neutral ones whose filled level lay within 0.3 eV of the conduction edge, three of 13 from there to 0.7, and seven of nine at +1 within 0.6, but none of 13 deeper forms. With electrons kept at the defect, 39 levels moved by 0.05 eV (root mean square; 4% of that gap), and 81 formation energies by 0.06, but 20 others, in which more than five atoms move over 0.5 Å, by 0.18 (15%). At the same structures, 16 r²SCAN levels differed in VASP by 0.04 eV, and 40 formation energies by 0.07 (root mean squares; 3 and 5% of the gap). From each method's conduction edge, 29 levels lay on average 0.57 eV higher in r²SCAN than in the RPA with G₀W₀'s edge, and 0.40 higher in HSE06 (19 and 14% of G₀W₀'s gap). DD-PBE0's and HISS's differed from the RPA's by 2 and 5% of it (root mean squares), though their gaps are 17% wider. Where the ionised vacancy barely stays at its site, how far it settles depends on the search. ", "lab_check": "We found no measured thermodynamic level or formation energy of this defect in an amorphous film, so those and their trends with composition are unchecked. In crystalline ZnO, each method makes the vacancy deep, with no stable +1 charge, as is observed. Its filled level's depth there was 32% (1.0 eV) less than its absorption peak's energy in HSE06, which misses our bar of 0.8 eV, and 9 to 11% less in DD-PBE0 and HISS. With no bar set, 53 neutral vacancies' filled levels in amorphous InGaZnO₄ were compared with the mean optical depths of states in two sorts of transistor, which were put down to vacancies only by comparison with DFT. On average HSE06's were 17 and 31% too shallow, DD-PBE0's 36 and 13% too deep, and HISS's within 15%. HSE06's gap of amorphous InGaZnO₄ is 21% under measured ones, and DD-PBE0's and HISS's are 8 to 9% over.", "cell": {"atoms": "In30 Ga6 Zn36 O90", "side_Å": 12.78, "film's_density_g/cm³": 6.14}, "site": "cell 3, site 97 (In4), an O that was chosen at random, apart from its cell's others", "that_O_in_the_perfect_film": {"its_metals_(and_how_many_O_each_has)": "In at 1.99 Å (4 O), In at 2.19 Å (6 O), In at 2.20 Å (6 O), In at 2.24 Å (6 O)", "Bader_charge_e": -1.27, "electron's_potential_energy_over_the_mean_at_O_eV": -0.41, "atoms_within_3.5_Å_xyz": "O 0.00 0.00 0.00; In 1.70 0.40 0.95; In -0.37 -2.01 -0.80; In -0.75 1.07 -1.76; In -1.82 -0.22 1.29; O -2.29 -0.48 -0.84; O -1.02 -2.14 1.30; O 0.22 -0.99 -2.64; O 0.45 2.65 -1.10; O -1.92 1.82 1.70; O -0.12 0.06 3.27; O 2.25 -1.10 2.27; O 3.05 1.47 -0.17"}, "cell's_gap_eV": {"r²SCAN": 0.97, "HSE06": 2.08, "DD-PBE0": 2.82, "HISS": 2.95, "HSE06, relaxed": 2.13}, "calculated_static_permittivity_in_the_correction": 13.6, "charges": [{"charge": "+2", "starting_structures": "27, of which 2 went to another place or bonding", "film's_change": {"furthest_move": "O by 1.25 Å", "move_over_0.5_Å": "12 O, 6 In and 2 Zn", "bonds_broken": "4 In–O and 5 Zn–O", "bonds_made": "7 In–O and 4 Zn–O"}, "atoms_within_3.5_Å_xyz": "In 1.32 0.67 0.99; O 0.42 1.96 -0.38; O 0.72 -0.75 -1.96; In -0.66 0.97 -1.91; In -0.29 -2.11 -0.71; O -1.97 -0.53 -1.03; O -1.11 -1.83 1.26; O 1.88 -1.22 1.51; In -2.55 -0.27 1.06; O -1.94 1.70 1.71; O 3.07 1.26 -0.07; O -0.06 0.21 3.42", "formation_energy_eV": {"r²SCAN": 2.17, "HSE06": 2.5, "DD-PBE0": 3.17, "HISS": 3.54, "HSE06, relaxed": 2.56}, "of_which_the_images'_correction_in_r²SCAN_eV": 0.33}, {"charge": "+1", "starting_structures": "5, of which 3 gave electrons to the conduction band", "trapped_electrons": {"of_the_highest_filled_level": "In with 4 O has 15% (and gains 0.28 e), In with 5 O has 4% (and gains 0.10 e)", "closest_of_those_metals": "In–In at 3.38 Å, against 3.59 in the perfect film"}, "film's_change": {"furthest_move": "O by 0.85 Å", "move_over_0.5_Å": "2 O and 1 Zn", "bonds_broken": "2 Zn–O", "bonds_made": "1 In–O and 1 Zn–O"}, "trapped_electrons'_Kohn–Sham_level_eV": {"r²SCAN": -0.05, "HSE06": -0.4, "DD-PBE0": -1.04, "HISS": -0.73, "HSE06, relaxed": -0.67}, "formation_energy_eV": {"r²SCAN": 3.09, "HSE06": 3.17, "DD-PBE0": 3.54, "HISS": 4.08, "HSE06, relaxed": 3.19}, "of_which_the_images'_correction_in_r²SCAN_eV": 0.1}, {"charge": "0", "starting_structures": "35, of which 7 gave electrons to the conduction band", "trapped_electrons": {"of_the_highest_filled_level": "In with 3 O has 23% (and gains 0.79 e), In with 5 O has 7% (and gains 0.23 e)", "closest_of_those_metals": "In–In at 3.07 Å, against 3.63 in the perfect film"}, "film's_change": {"furthest_move": "Zn by 0.68 Å", "move_over_0.5_Å": "1 Zn and 1 O", "bonds_broken": "1 In–O and 2 Zn–O", "bonds_made": "1 In–O and 2 Zn–O"}, "atoms_within_3.5_Å_xyz": "In 1.29 0.21 0.72; In -0.31 -1.98 -0.72; In -0.63 1.02 -1.83; O -2.14 -0.35 -0.85; In -2.26 -0.21 1.26; O -1.13 -1.96 1.31; O 0.21 -0.86 -2.63; O 0.28 2.64 -1.00; O -1.83 1.78 1.73; O 2.84 1.35 -0.21; O 2.18 -1.10 2.19; O 1.78 1.61 2.32", "trapped_electrons'_Kohn–Sham_level_eV": {"r²SCAN": -0.7, "HSE06": -1.32, "DD-PBE0": -2.02, "HISS": -1.85, "HSE06, relaxed": -1.38}, "formation_energy_eV": {"r²SCAN": 2.82, "HSE06": 2.54, "DD-PBE0": 2.56, "HISS": 2.94, "HSE06, relaxed": 2.55}}], "level_(+2/0)_from_the_conduction_edge_eV": {"r²SCAN": 0.32, "HSE06": 0.02, "DD-PBE0": -0.3, "HISS": -0.3, "HSE06, relaxed": -0.01}, "stable_charge_at_the_conduction_edge,_before_any_hop": {"r²SCAN": "+2", "HSE06": "+2", "DD-PBE0": "0", "HISS": "0", "HSE06, relaxed": "0"}, "those_methods_agree_on_it": false, "levels_with_every_charge_at_the_chosen_site_eV": {"(+2/+1)": {"r²SCAN": 0.92, "HSE06": 0.67, "DD-PBE0": 0.37, "HISS": 0.54, "HSE06, relaxed": 0.62}, "(+1/0)": {"r²SCAN": -0.27, "HSE06": -0.62, "DD-PBE0": -0.97, "HISS": -1.14, "HSE06, relaxed": -0.64}}, "correlation_energy_U_there,_the_second_electron's_level_less_the_first's_eV": {"r²SCAN": -1.19, "HSE06": -1.29, "DD-PBE0": -1.34, "HISS": -1.68, "HSE06, relaxed": -1.26}, "notes": ["At charge +2, the film doesn't go back once the defect is undone, but in r²SCAN stays 0.20 eV over where it began.", "At charge +1, in r²SCAN and HSE06, the highest filled level lies over the conduction edge or within 0.6 eV of it, so in a larger cell the band may take its electrons."], "note_on_the_runs": "A run of rough relaxations has up to four, with the time of all and the steps of the longest.", "run_times": ["rough r²SCAN relaxations of a search, in our DFT code, 35 runs (161 to 162 atoms): 49 to 606 s each on 8 vCPUs (AMD EPYC, Intel Xeon).", "relaxations with a learned potential, and not DFT, 2 runs (161 atoms): 5 to 7 s each on one shared H100.", "r²SCAN relaxation and single point, in our DFT code, 5 runs (161 to 162 atoms): 212 to 289 s each on 8 vCPUs (AMD EPYC).", "single points in HSE06, DD-PBE0, HISS, with the search for lower states, in our DFT code, 3 runs (161 to 162 atoms): 36 s each on one H200.", "HSE06 relaxation and single point, in our DFT code, 3 runs (161 to 162 atoms): 20 to 26 s each on one H200.", "rough r²SCAN relaxations of a search, in our DFT code, 2 runs (161 atoms): 218 to 224 s each on 4 vCPUs (AMD EPYC).", "single points in HSE06, DD-PBE0, HISS, with the search for lower states, in our DFT code (161 atoms): 4,708 s on 16 vCPUs (Intel Xeon).", "HSE06 relaxation and single point, in our DFT code (161 atoms): 6,167 s on 16 vCPUs (Intel Xeon).", "the molecule O₂ in each method, in our DFT code (2 atoms): 66 s on one H200.", "r²SCAN force constants by finite differences, in our DFT code (162 atoms): 206 s on 8 vCPUs (AMD EPYC).", "r²SCAN relaxation and single point, in our DFT code (162 atoms): 16 s on one H200.", "single points in r²SCAN, HSE06, DD-PBE0, HISS, with the search for lower states, in our DFT code (162 atoms): 139 s on one H200.", "single points in HSE06, with the search for lower states, in our DFT code (162 atoms): 37 s on one H200."]}